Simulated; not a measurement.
{"formula": "NbV4Ru5", "space_group": "P4/mmm", "property": "Bader charges", "method": {"name": "r²SCAN, with Bader's analysis of the density", "program": "our DFT code", "known_error": "In our tests on over 100 crystals, our DFT code's and VASP's mean charges of an element differed by 0.01 e in the median, and by about 0.3 e at most, in perchlorates, where our DFT code's match a calculation with all the electrons."}, "notes": ["A Bader charge is not an oxidation state: in a salt it's usually smaller, and in an alloy it also counts how the atoms share the space.", "Our own script averages the atoms' charges, and gives any maximum of the density on a bond between two like atoms of a non-metal or metalloid to those atoms.", "Electrons between the atoms, as in an electride, count as an atom's unless the density has a maximum there.", "The remaining notes are on the crystal's structure and ground state.", "r²SCAN can give a metal moments that are too large, or that the real one lacks, and can choose the wrong order."], "caution": "The crystal's structure or ground state is in some doubt; see the notes after the results.", "structure": {"cell": {"a": 2.954, "c": 15.935}, "sites": [["Nb", "1a", 0, 0, 0], ["V", "2g", 0, 0, 0.2096], ["V", "2g", 0, 0, 0.404], ["Ru", "1d", 0.5, 0.5, 0.5], ["Ru", "2h", 0.5, 0.5, 0.1258], ["Ru", "2h", 0.5, 0.5, 0.3107]], "relaxed_in": "r²SCAN", "starting_structure": "a calculated one from the Open Quantum Materials Database"}, "values": {"mean_charges_e": {"Nb": 0.95, "V": 1.13, "Ru": -1.09}, "mean_basin_volumes_Å3": {"Nb": 14.9, "V": 9.1, "Ru": 17.6}}, "ground_state": {"method": "r²SCAN", "program": "our DFT code", "energy_above_hull_meV_per_atom": 23, "magnetic_order": "antiferromagnetic", "kind_of_order_is_decided_in_this_method": false}, "notes_on_the_results": {"notes": ["The remaining notes are on the crystal's structure and ground state.", "The magnetic order is undecided, since the lowest states are too close to rank with confidence."]}, "run_times": {"this_property": ["Our DFT code, r²SCAN single point with Bader charges (20 atoms, 338 k-points, spin-polarised): 51 s on 16 vCPUs (AMD EPYC)."]}}